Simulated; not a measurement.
{"material": "perovskite BaTiO₃ with 2 Y for Ba and 1 Ba vacancy in 8 formula units, in the lowest arrangement found, stress-free", "wanted": "its permittivity, soft modes and gap, as a capacitor's dielectric", "series": ["perovskite ATiO₃ with 2 Y for A and 1 A vacancy in 8 formula units, in the lowest arrangement found, stress-free: A changes", "perovskite BaTiO₃ with 2 M for Ba and 1 Ba vacancy in 8 formula units, in the lowest arrangement found, stress-free: M changes", "perovskite BaMO₃ with 2 Y for Ba and 1 Ba vacancy in 8 formula units, in the lowest arrangement found, stress-free: M changes"], "method": "Plane-wave PAW DFT in VASP 6.6.1 (a patched build, r10), at 0 K and without spin, in a neutral periodic cell, Ba₅Y₂Ti₈O₂₄. It has a cutoff of 600 eV, mostly the GW potentials, a correction for Pulay stress, and 8 k-points, moved a quarter of a step off Γ. The learned potential PET-MAD relaxed all 6 distinct arrangements of the added and missing atoms. It then searched for distortions from 190 shaken starts, and PBEsol relaxed its lowest 3 minima and went on from the lowest. The arrangements had two searches, of which the second and longer favoured symmetric ones, and replaced the first only if PBEsol put it 3 meV per formula unit lower. Each functional relaxed the atoms and the lattice itself, and went on downhill wherever a vibration at Γ was unstable, alone or with a strain, whose stiffness was taken from the learned potential. So only distortions with this cell's period were tried. Force constants are by central differences: along all 114 directions in PBEsol, and along the soft and polar ones (16 in r²SCAN+rVV10 and 18 in the LDA) in the others, with PBEsol's between the rest. Optical permittivities and Born charges are by perturbation theory, which VASP doesn't have for meta-GGAs. So each permittivity that is labelled r²SCAN+rVV10 has that functional's structure and forces, but PBEsol's optical part and Born charges on that structure. For fields of 1 MV/cm, the atoms are relaxed at fixed strain under the field's forces on their zero-field Born charges, with the symmetry that the field leaves. Gaps are on a finer mesh through Γ. A hybrid's is for the r²SCAN+rVV10 structure, as PBEsol's gap there plus the hybrid's change from it on a coarse mesh. The dielectric-dependent hybrid is PBE0 with its share of exact exchange set to 1 over PBEsol's mean optical permittivity there.", "definitions": "Permittivities are relative and at fixed strain, for one domain with classical ions at 0 K, and have no part from moving walls, hopping defects or carriers. a, b and c are the conventional axes of the ideal perovskite structure, as this cell deforms them. Where it shears them, values along a, b and c are along the three perpendicular directions that lie nearest to them. A mean is a third of the trace. A numerical range is for every force constant being 0.1 eV/Å² stiffer or softer, and a permittivity is given as over a value where a direction that carries a dipole is too flat to resolve. The permittivity between two fields is the change in electric displacement over the change in field, each applied to the relaxed cell. An axis's soft mode is the lowest transverse vibration that gives at least a tenth of the ions' permittivity along it, or else the one that gives most. Where several give about a tenth, a slight change in the forces can change which that is. A negative frequency is an imaginary one. A polar distortion is one that allows a polarisation which the ions on their ideal sites wouldn't, and may be only a dopant's off-centring. Shifts are from the nearest ideal sites, less the anions' mean shift. Their polarisation has no part from the electrons, and includes that of the atoms that move around a dopant or vacancy, which isn't ferroelectricity. Space groups hold within 0.012 Å, and coordinations are Hoppe's effective ones. A cell's framework is the bonds of the cations on Ti's sites, up to 1.3 times each one's mean length. The cell counts as its phase while it keeps most of the ideal framework's bonds, gains few others, and keeps roughly its shape, so it may be tilted, distorted, or rebuilt around a dopant.", "known_errors": ["Against measurements, where the first method is judged by marks that were set beforehand. In these checks alone, a cell with any polar distortion counts as having a 1/ε of 0, since none of the measured crystals is ferroelectric.", "1/ε of titanates and KTaO₃ at room temperature, in r²SCAN+rVV10, PBEsol and the LDA: 5 values are off by a mean 46%, 61% and 32%, or with signs −43%, −61% and −12% (mark 20%). That misses. Scored again afterwards, with each polar cell's own permittivity: 5 values are off by a mean 36%, 42% and 32%, or with signs −33%, −41% and −12%.", "1/ε of rutile, titanates and BaZrO₃ under 50 K, in r²SCAN+rVV10, PBEsol and the LDA: 6 values are off by a mean 32%, 49% and 31%, or with signs −27%, −49% and −2.7% (mark 20%). That misses.", "1/ε between undoped oxides or their axes, in r²SCAN+rVV10, PBEsol and the LDA: 20 changes are off by 23%, 24% and 26% of their mean size (mark 50%); the sign is right in 20, 20 and 20 of 20 (mark 80%). That passes. Scored again afterwards, with each polar cell's own permittivity: 20 changes are off by 24%, 26% and 26% of their mean size; the sign is right in 20, 19 and 20 of 20.", "1/ε with doping or alloying, in rutile, perovskites and MgO, where Al in rutile has only a sign, in r²SCAN+rVV10, PBEsol and the LDA: 7 changes are off by 132%, 122% and 136% of their mean size (mark 50%); the sign is right in 8, 5 and 7 of 10 (mark 80%). That misses. Scored again afterwards, with each polar cell's own permittivity: 7 changes are off by 62%, 72% and 63% of their mean size; the sign is right in 8, 6 and 7 of 10.", "Whether a crystal, alloy or strained film is ferroelectric when cold, in r²SCAN+rVV10, PBEsol and the LDA: it's right in 17, 15 and 17 of 19 (mark 80%). That passes.", "SrTiO₃'s permittivity between ±1 MV/cm at room temperature, from a fit that is probably extrapolated, and which of two directions in rutile a field lowers more, in r²SCAN+rVV10, PBEsol and the LDA: 1 value is off by 39%, 54% and 17%, or with signs 39%, 54% and 17% (mark 30%); the sign is right in 1, 1 and 1 of 1 (mark 100%). That misses.", "Undoped oxides' soft modes at room temperature, in r²SCAN+rVV10, PBEsol and the LDA: 11 values are off by a mean 17%, 27% and 15%, or with signs −14%, −27% and −9% (mark 15%). That misses.", "Undoped oxides' lattice constants at room temperature, in r²SCAN+rVV10, PBEsol and the LDA: 12 values are off by a mean 0.2%, 0.3% and 1.2%, or with signs −0.2%, −0.3% and −1.2% (mark 0.5%). That passes.", "Undoped oxides' optical permittivity, which for the first method is PBEsol's on its structure, in r²SCAN+rVV10, PBEsol and the LDA: 7 values are off by a mean 15%, 16% and 15%, or with signs 15%, 16% and 15% (mark 10%). That misses.", "Undoped oxides' gaps, mostly optical ones, in HSE06, the dielectric-dependent hybrid, r²SCAN+rVV10, PBEsol and the LDA: 18 values are off by a mean 8%, 6%, 29%, 42% and 40%, or with signs −2.6%, 3.0%, −29%, −42% and −40% (mark 10%); 11 changes are off by 38%, 20%, 38%, 48% and 43% of their mean size (mark 50%); the sign is right in 10, 11, 10, 9 and 10 of 11 (mark 80%). That passes.", "A ferroelectric cell's permittivity is that of one frozen domain. So a dopant or strain that makes it more polar can lower it here, and yet raise it at room temperature, by bringing the Curie point nearer. No such permittivity has a check against measurements.", "A finer k-mesh moved a soft mode's force constant by up to 0.1 eV/Å² in rutile, anatase and SrTiO₃, which is about 3% of a permittivity of 100, and 30% of one of 1,000. Equivalent axes can differ by as much. Four cases were repeated whole on finer meshes, which moved their gaps by under 1%.", "In the first 63 repeats in Quantum ESPRESSO, with other potentials, PBEsol's 1/ε differed by a median 3%. Soft crystals differed more: KTaO₃'s permittivity was about 330 here and 2,500 there, and BaO's 109 and 75.", "A doped cell is one arrangement, and not an average over them. So the arrangement, and the cell's shape, can decide the sign of a change, and of a trend with the share.", "The learned potential slightly favours polar forms. Of the first 135 cells that were searched again from another seed, two ended lower, by 1 and 4 meV per formula unit. "], "doubts": ["Some of these results are doubtful; see the notes after them."], "static_permittivity_along_a_b_c": {"r²SCAN+rVV10": [16.2, 52.8, 52.8], "PBEsol": [16.8, 52.6, 52.6], "LDA": [19.0, 56.4, 56.4]}, "mean_static_permittivity": {"r²SCAN+rVV10": 40.6, "PBEsol": 40.7, "LDA": 43.9}, "optical_permittivity_along_a_b_c": {"PBEsol on the r²SCAN+rVV10 structure": [4.98, 5.87, 5.87], "PBEsol": [4.97, 5.85, 5.85], "LDA": [5.21, 6.09, 6.09]}, "along c (the most polarisable axis in PBEsol)": {"static_permittivity's_numerical_range": {"r²SCAN+rVV10": [51.7, 54.1], "PBEsol": [51.4, 53.9], "LDA": [55.2, 57.6]}, "permittivity_between_fields_of_±1_MV_per_cm": {"r²SCAN+rVV10": 52.3, "PBEsol": 51.9, "LDA": 55.7}, "polarisation_gained_in_each_field_uC_per_cm2": {"r²SCAN+rVV10": [4.54, 4.54], "PBEsol": [4.51, 4.51], "LDA": [4.84, 4.84]}, "energy_stored_in_each_field_J_per_cm3": {"r²SCAN+rVV10": [2.27, 2.27], "PBEsol": [2.24, 2.24], "LDA": [2.41, 2.41]}}, "soft_mode_along_a_b_c_per_cm": {"r²SCAN+rVV10": [176, 192, 192], "PBEsol": [169, 189, 189], "LDA": [185, 192, 192]}, "its_share_of_the_ions'_permittivity": {"r²SCAN+rVV10": [0.22, 0.29, 0.29], "PBEsol": [0.18, 0.2, 0.2], "LDA": [0.17, 0.22, 0.22]}, "the_cell's_lowest_and_highest_optical_vibration_per_cm": {"PBEsol": [70, 809]}, "gap_eV": {"r²SCAN+rVV10": 2.34, "PBEsol": 1.94, "LDA": 1.9, "HSE06": 3.5, "dielectric-dependent hybrid": 3.59}, "dielectric-dependent_hybrid's_share_of_exact_exchange": 0.179, "space_group": {"r²SCAN+rVV10": "P4mm, with a polar distortion", "PBEsol": "P4mm, with a polar distortion", "LDA": "P4mm, with a polar distortion"}, "a_b_c_A": {"r²SCAN+rVV10": [4.229, 3.86, 3.86], "PBEsol": [4.23, 3.847, 3.847], "LDA": [4.096, 3.833, 3.833]}, "angles_deg": {"r²SCAN+rVV10": [90.0, 90.0, 90.0], "PBEsol": [90.0, 90.0, 90.0], "LDA": [90.0, 90.0, 90.0]}, "volume_per_formula_unit_A3": {"r²SCAN+rVV10": 63.02, "PBEsol": 62.62, "LDA": 60.18}, "mean_polar_shift_of_Ti_along_a_b_c_A": {"r²SCAN+rVV10": [-0.306, 0.0, 0.0], "PBEsol": [-0.313, 0.0, 0.0], "LDA": [-0.251, 0.0, 0.0]}, "polarisation_of_the_ions'_shifts_by_formal_charges_uC_per_cm2": {"r²SCAN+rVV10": 52.9, "PBEsol": 54.8, "LDA": 46.8}, "mean_angle_at_the_anions_that_join_octahedra_deg": {"r²SCAN+rVV10": 160.0, "PBEsol": 159.5, "LDA": 161.6}, "what_explains_them_in_r²SCAN+rVV10": {"by_element": {"Ba": {"mean_bond_A": 2.797, "shortest_bond_A": 2.609, "coordination": 11.0, "largest_shift_A": 0.18, "mean_PBEsol_born_charge_along_a_b_c_e": [2.99, 2.69, 2.69]}, "Y": {"mean_bond_A": 2.403, "shortest_bond_A": 2.331, "coordination": 7.7, "largest_shift_A": 0.89, "mean_PBEsol_born_charge_along_a_b_c_e": [3.94, 3.94, 3.94]}, "Ti": {"mean_bond_A": 1.907, "shortest_bond_A": 1.787, "coordination": 4.7, "largest_shift_A": 0.36, "mean_PBEsol_born_charge_along_a_b_c_e": [4.49, 6.46, 6.46]}, "O": {"largest_shift_A": 0.43, "mean_PBEsol_born_charge_along_a_b_c_e": [-2.45, -3.04, -3.04]}}, "framework's_bonds": {"ideal": 48, "lost": 4, "new": 0}, "valence_edge": {"over_the_mean_potential_at_the_oxygen_cores_eV": 122.45, "elements'_shares": {"O": 0.97}}, "conduction_edge": {"over_the_mean_potential_at_the_oxygen_cores_eV": 124.78, "elements'_shares": {"Ti": 0.97}}}, "changes": {"from": "perovskite BaTiO₃, stress-free", "1000 over the mean static permittivity": {"r²SCAN+rVV10": 4.1, "PBEsol": 6.7, "LDA": 11.6, "methods_agree_on_the_sign": "yes"}, "the permittivity between fields of ±1 MV/cm along the most polarisable axis": {"r²SCAN+rVV10": -1.1, "PBEsol": -14.5, "LDA": -203.3, "methods_agree_on_the_sign": "too close to tell"}, "the gap, in eV": {"r²SCAN+rVV10": -0.41, "PBEsol": -0.38, "LDA": -0.23, "HSE06": -0.37, "dielectric-dependent hybrid": -0.29, "methods_agree_on_the_sign": "yes"}}, "r²SCAN+rVV10_structure": {"cell_A": [[8.458, 0.0, 0.0], [0.0, 7.721, 0.0], [0.0, 0.0, 7.721]], "fractional_positions": {"Ba": "0.9937 0.0000 0.5000; 0.9937 0.5000 0.0000; 0.4965 0.0000 0.5000; 0.4965 0.5000 0.0000; 0.4955 0.5000 0.5000", "Y": "0.9178 0.5000 0.5000; 0.4094 0.0000 0.0000", "Ti": "0.2235 0.2565 0.2565; 0.2235 0.2565 0.7435; 0.2235 0.7435 0.2565; 0.2235 0.7435 0.7435; 0.7346 0.2365 0.2365; 0.7346 0.2365 0.7635; 0.7346 0.7635 0.2365; 0.7346 0.7635 0.7635", "O": "0.2497 0.2460 0.0000; 0.0164 0.2891 0.2891; 0.2497 0.0000 0.2460; 0.2778 0.2467 0.5000; 0.0164 0.2891 0.7109; 0.2497 0.0000 0.7540; 0.2497 0.7540 0.0000; 0.0164 0.7109 0.2891; 0.2778 0.5000 0.2467; 0.2778 0.7533 0.5000; 0.0164 0.7109 0.7109; 0.2778 0.5000 0.7533; 0.7784 0.2581 0.0000; 0.5214 0.2158 0.2158; 0.7784 0.0000 0.2581; 0.7473 0.2580 0.5000; 0.5214 0.2158 0.7842; 0.7784 0.0000 0.7419; 0.7784 0.7419 0.0000; 0.5214 0.7842 0.2158; 0.7473 0.5000 0.2580; 0.7473 0.7420 0.5000; 0.5214 0.7842 0.7842; 0.7473 0.5000 0.7420"}}, "notes_on_the_results": {"doubts": ["The functionals end in different forms of the perovskite cell, whose framework's bonds number 44 in r²SCAN+rVV10, 40 in PBEsol and 48 in the LDA.", "In r²SCAN+rVV10, PBEsol and the LDA the cell is polar, so its permittivity may be a frozen ferroelectric's, and far from that at room temperature."]}, "run_times": ["a search with the learned potential PET-MAD (39 atoms): 285 s on 16 vCPUs (AMD EPYC).", "a search with the learned potential PET-MAD (39 atoms): 241 s on 32 vCPUs (Intel Xeon).", "PBEsol relaxation in VASP, 4 runs (39 atoms): 257 to 712 s each on 32 vCPUs (AMD EPYC, Intel Xeon).", "PBEsol forces on displaced atoms in VASP, 3 runs (39 atoms): 1,563 to 2,278 s each on 32 vCPUs (AMD EPYC, Intel Xeon).", "r²SCAN+rVV10 relaxation in VASP (39 atoms): 1,142 s on 32 vCPUs (AMD EPYC).", "PBEsol permittivity and Born charges by perturbation theory in VASP, 2 runs (39 atoms): 1,620 to 3,490 s each on 32 vCPUs (AMD EPYC).", "r²SCAN+rVV10 forces on displaced atoms in VASP, 2 runs (39 atoms): 1,483 to 1,802 s each on 32 vCPUs (AMD EPYC).", "r²SCAN+rVV10 relaxation under constant forces in VASP (39 atoms): 1,562 s on 32 vCPUs (Intel Xeon).", "r²SCAN+rVV10 levels on a fine mesh in VASP (39 atoms): 1,050 s on 32 vCPUs (Intel Xeon).", "PBEsol relaxation under constant forces in VASP (39 atoms): 403 s on 32 vCPUs (Intel Xeon).", "PBEsol levels on a fine mesh in VASP, 2 runs (39 atoms): 776 to 823 s each on 32 vCPUs (AMD EPYC).", "LDA relaxation in VASP (39 atoms): 707 s on 32 vCPUs (AMD EPYC).", "LDA forces on displaced atoms in VASP, 3 runs (39 atoms): 210 to 928 s each on 32 vCPUs (AMD EPYC, Intel Xeon).", "LDA permittivity and Born charges by perturbation theory in VASP (39 atoms): 2,718 s on 32 vCPUs (AMD EPYC).", "LDA relaxation under constant forces in VASP (39 atoms): 369 s on 32 vCPUs (AMD EPYC).", "LDA levels on a fine mesh in VASP (39 atoms): 812 s on 32 vCPUs (AMD EPYC).", "HSE06 single point in VASP (39 atoms): 1,017 s on 32 vCPUs (Intel Xeon).", "dielectric-dependent hybrid single point in VASP (39 atoms): 675 s on 32 vCPUs (AMD EPYC)."]}